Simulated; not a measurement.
{"formula": "LiCuHg2Br6", "space_group": "P1", "property": "electric field gradients and quadrupole couplings", "method": {"name": "r²SCAN+rVV10", "program": "dft", "known_error": "These runs use's own PAW data, which differ from the ground state's."}, "notes": ["The gradients are for atoms at rest. Vzz is the tensor's principal value of largest size. A coupling is the size of eQVzz/h, for the isotope's tabulated quadrupole moment Q (Stone, IAEA, INDC(NDS)-0833, 2021). A site's number counts its element's sites in the structure's order.", "Spin–orbit coupling is left out, which can move the gradients at and beside Hg. In our tests it moved some heavy elements' by next to nothing, and Bi's in Bi₂Se₃ by over half.", "The remaining notes are on the crystal's structure and ground state.", "r²SCAN binds monovalent Cu in halides too weakly against divalent Cu and the metal, by 0.3 to 0.5 eV for each Cu atom in our tests against measurement. So it makes the real CuCl, CuBr and CuI unstable, and halides with less Cu too stable.", "r²SCAN+rVV10 puts Cu's and Ag's filled d levels too high, so such a compound's gap is typically 1 to 2 eV too narrow, and can close."], "caution": "Some of these results are doubtful; see the notes after them.", "values": {"sites": {"Li": {"Vzz_1e21_V_per_m2": -0.02, "asymmetry": 0.29, "isotope": "7Li", "quadrupole_coupling_size_MHz": 0.019, "highest_NQR_line_MHz": 0.01}, "Cu": {"Vzz_1e21_V_per_m2": 8.3, "asymmetry": 0.05, "isotope": "63Cu", "quadrupole_coupling_size_MHz": 44.1, "highest_NQR_line_MHz": 22.1}, "Hg1": {"Vzz_1e21_V_per_m2": 8.67, "asymmetry": 0.06, "Vzz_axis": "towards a neighbouring Br", "isotope": "201Hg", "quadrupole_coupling_size_MHz": 81.1, "highest_NQR_line_MHz": 40.6}, "Hg2": {"Vzz_1e21_V_per_m2": 11.0, "asymmetry": 0.76, "Vzz_axis": "towards a neighbouring Cu", "isotope": "201Hg", "quadrupole_coupling_size_MHz": 103, "highest_NQR_line_MHz": 56.1}, "Br1": {"Vzz_1e21_V_per_m2": -20.4, "asymmetry": 0.95, "isotope": "79Br", "quadrupole_coupling_size_MHz": 152, "highest_NQR_line_MHz": 86.8}, "Br2": {"Vzz_1e21_V_per_m2": 18.3, "asymmetry": 0.94, "isotope": "79Br", "quadrupole_coupling_size_MHz": 137, "highest_NQR_line_MHz": 77.6}, "Br3": {"Vzz_1e21_V_per_m2": -19.2, "asymmetry": 0.96, "isotope": "79Br", "quadrupole_coupling_size_MHz": 143, "highest_NQR_line_MHz": 82.0}, "Br4": {"Vzz_1e21_V_per_m2": -17.4, "asymmetry": 0.88, "isotope": "79Br", "quadrupole_coupling_size_MHz": 130, "highest_NQR_line_MHz": 72.7}, "Br5": {"Vzz_1e21_V_per_m2": -22.5, "asymmetry": 0.87, "isotope": "79Br", "quadrupole_coupling_size_MHz": 168, "highest_NQR_line_MHz": 94.2}, "Br6": {"Vzz_1e21_V_per_m2": -21.7, "asymmetry": 0.93, "isotope": "79Br", "quadrupole_coupling_size_MHz": 162, "highest_NQR_line_MHz": 92.1}}}, "structure": {"cell": {"a": 6.648, "b": 6.981, "c": 6.943, "alpha": 60.73, "beta": 69.3, "gamma": 79.36}, "sites": [["Li", "1a", 0, 0, 0], ["Cu", "1a", 0.3285, 0.3445, 0.2201], ["Hg", "1a", 0.0365, 0.6832, 0.6425], ["Hg", "1a", 0.902, 0.3399, 0.3721], ["Br", "1a", 0.2585, 0.686, 0.9116], ["Br", "1a", 0.2599, 0.0186, 0.2187], ["Br", "1a", 0.2673, 0.3297, 0.5901], ["Br", "1a", 0.7388, 0.3351, 0.069], ["Br", "1a", 0.7529, 0.7015, 0.4118], ["Br", "1a", 0.7566, 0.9858, 0.7721]], "relaxed_in": "r²SCAN+rVV10", "starting_structure": "a calculated one from the Alexandria database"}, "ground_state": {"method": "r²SCAN+rVV10", "program": "dft", "energy_above_hull_meV_per_atom": 20, "magnetic_order": "none"}, "notes_on_the_results": {"notes": ["We haven't compared a gradient at Hg1 and Hg2 with measurement, so the known error doesn't cover it.", "Where the asymmetry is near 1, Vzz's sign and axis say little.", "The remaining notes are on the crystal's structure and ground state.", "The crystal's relaxation moved far from the starting structure."]}, "run_times": {"this_property": ["r²SCAN+rVV10 single point with electric field gradients (10 atoms, 180 k-points): 89 s on 4 vCPUs (Intel Xeon)."]}}